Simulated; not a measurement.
{"formula": "C15H12N10O2", "space_group": "P-1", "property": "orbital make-up of the electronic states", "method": {"name": "r²SCAN+rVV10, with Löwdin's projections of the states", "program": "our DFT code", "known_error": "In our tests on 61 crystals, our DFT code and VASP agreed within 0.05 eV on a centre and 1 point on a share nine times in ten, but another choice of orbitals often changes a share by 10 to 60% of itself, and typically moves a centre by 0.1 eV, or by 0.3 for an early metal's d and 0.7 for a metal's p."}, "notes": ["Our DFT code projects the states on free atoms' orbitals, made orthogonal by Löwdin's method, and our own script averages over energy, so counts and shares are approximate.", "A shell's centre is the mean energy of the middle 80% of its filled states, over all its element's atoms, and its marks are the means around their 10% and 90% points. Its count includes its share of the bonds, so a formally empty shell has one too.", "What a shell has below the lowest energy that is counted, as in the 2s bands of N, O and F, is left out, so its count can be short.", "Energies are from the valence-band top, and states are counted down to −12 eV. A shell may have gaps between its marks, so its centre is a mean and needn't be a level. Weight in a distant band can pull a mark far out, and the centre too.", "The shares of the highest filled and the lowest empty state are means over any states that are degenerate with them. Those within 0.3 eV can differ, since a flatter band nearby can outweigh that state.", "The rest of the states lies in shells that aren't named, such as most elements' outer s, or in no orbital, as between the atoms.", "The remaining notes are on the crystal's structure and ground state.", "In a crystal of molecules, the gap in r²SCAN+rVV10 was typically 35 to 45% narrower than by G₀W₀ in our tests."], "values": {"filled_shells": {"C 2p": {"electrons_per_atom": 2.5, "centre_eV": -5.41, "lower_mark_eV": -9.8, "upper_mark_eV": -1.1}, "H 1s": {"electrons_per_atom": 0.6, "centre_eV": -6.17, "lower_mark_eV": -9.8, "upper_mark_eV": -3.1}, "O 2p": {"electrons_per_atom": 4.8, "centre_eV": -3.43, "lower_mark_eV": -7.5, "upper_mark_eV": -1.2}, "N 2p": {"electrons_per_atom": 3.3, "centre_eV": -4.07, "lower_mark_eV": -9.5, "upper_mark_eV": -0.7}}, "shares_within_0.3_eV_of_the_valence_band_top_percent": {"N 2p": 54, "C 2p": 24, "H 1s": 5, "O 2p": 3, "the rest": 13}, "shares_within_0.3_eV_of_the_conduction_band_bottom_percent": {"C 2p": 50, "N 2p": 45, "O 2p": 2, "the rest": 3}, "shares_of_the_highest_filled_state_percent": {"N 2p": 54, "C 2p": 25, "H 1s": 4, "O 2p": 3, "the rest": 14}, "shares_of_the_lowest_empty_state_percent": {"C 2p": 48, "N 2p": 45, "O 2p": 3, "the rest": 4}}, "structure": {"cell": {"a": 6.88, "b": 11.21, "c": 11.796, "alpha": 118.04, "beta": 90.65, "gamma": 107.11}, "sites": [["C", "2i", 0.0661, 0.052, 0.3409], ["C", "2i", 0.1414, 0.2055, 0.5827], ["C", "2i", 0.1923, 0.302, 0.0681], ["C", "2i", 0.197, 0.1106, 0.4586], ["C", "2i", 0.2537, 0.0999, 0.0291], ["C", "2i", 0.2677, 0.292, 0.955], ["C", "2i", 0.2609, 0.3976, 0.9176], ["C", "2i", 0.2525, 0.5136, 0.8121], ["C", "2i", 0.2726, 0.9246, 0.2369], ["C", "2i", 0.2556, 0.559, 0.7147], ["C", "2i", 0.2463, 0.696, 0.7539], ["C", "2i", 0.2712, 0.5217, 0.5091], ["C", "2i", 0.2652, 0.6583, 0.5485], ["C", "2i", 0.3316, 0.0917, 0.9185], ["C", "2i", 0.4114, 0.9917, 0.3536], ["H", "2i", 0.069, 0.9178, 0.6629], ["H", "2i", 0.1351, 0.3882, 0.1276], ["H", "2i", 0.1915, 0.6978, 0.3057], ["H", "2i", 0.2431, 0.0189, 0.0568], ["H", "2i", 0.2339, 0.7647, 0.8538], ["H", "2i", 0.2789, 0.451, 0.4086], ["H", "2i", 0.2556, 0.6084, 0.1714], ["H", "2i", 0.2709, 0.6982, 0.4808], ["H", "2i", 0.298, 0.842, 0.1475], ["H", "2i", 0.3842, 0.0034, 0.8568], ["H", "2i", 0.4498, 0.2821, 0.6815], ["H", "2i", 0.4476, 0.032, 0.6431], ["O", "2i", 0.0325, 0.7864, 0.4115], ["O", "2i", 0.283, 0.6437, 0.2659], ["N", "2i", 0.105, 0.9585, 0.2294], ["N", "2i", 0.187, 0.2069, 0.1059], ["N", "2i", 0.2367, 0.5209, 0.998], ["N", "2i", 0.2302, 0.5924, 0.933], ["N", "2i", 0.2686, 0.4718, 0.5918], ["N", "2i", 0.2735, 0.3891, 0.7983], ["N", "2i", 0.2529, 0.7458, 0.6714], ["N", "2i", 0.2977, 0.2789, 0.6868], ["N", "2i", 0.3424, 0.1884, 0.8815], ["N", "2i", 0.3734, 0.085, 0.4647]], "relaxed_in": "r²SCAN+rVV10", "starting_structure": "a measured one from the Crystallography Open Database"}, "ground_state": {"method": "r²SCAN+rVV10", "program": "our DFT code", "energy_above_hull_meV_per_atom": 284, "magnetic_order": "none"}, "notes_on_the_results": {"notes": ["The remaining notes are on the crystal's structure and ground state.", "Its volume ends 8% smaller than in the measured structure from which it began. The calculation leaves out thermal and zero-point expansion."]}, "run_times": {"this_property": ["Our DFT code, r²SCAN+rVV10 single point with density of states (78 atoms, 36 k-points, 324-point k-mesh for the density of states): 5.9 min on 16 vCPUs (Intel Xeon)."]}}